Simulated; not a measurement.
{"step": "AlI3* → AlI2* + I*", "covered_by": "(EtCp)*, 5 in the cell, or 3.0 a nm²", "abbreviations": {"EtCp": "ethylcyclopentadienyl, C7H9"}, "face": "NiAl(110)", "about": "Part of a network of reactions for the thermal atomic layer deposition of NiAl on itself. The slab was cut from the crystal at rev-vdW-DF2's lattice (a = 2.881 Å), and is 6.2 Å thick, with its lowest 50% of atoms held and Al and Ni outermost. In rev-vdW-DF2 it had the lowest surface energy of 8 endings of 5 low-index faces that aren't polar, each in its smallest cell, at chemical potentials midway between those of the film's equilibria with its two neighbouring solids. In rev-vdW-DF2's tests of this slab with Cl, CO and an adatom, a finer k-mesh than the energies' moved an energy of adsorption by up to 0.02 eV (1.2%), a wider cell (where the site was the same) by 0.01 eV (1.1%), and more held layers by 0.04 eV (2.9%), where the percentages are of those energies' mean size.", "method": "Plane-wave PAW DFT in our DFT code. rev-vdW-DF2 made the structures and vibrations, from starts that learned potentials proposed, and r²SCAN+rVV10, optB88-vdW and RPBE are single points on those structures. optB88-vdW is close kin to rev-vdW-DF2, so their agreement shows little. RPBE has no dispersion, so it binds large fragments too weakly, to the slab and to each other. A star marks what is adsorbed. Energies are electronic, with no zero-point energy unless they say so. PET-MAD ran with D3 dispersion. The slab is Al56Ni56, with its lowest 56 atoms held, in a cell of 1.64 nm² by 27.5 Å, with a dipole correction. Its k-mesh is 2×2 shifted for structures and 3×3 for energies, which are extrapolated from a Gaussian smearing of 0.2 eV. Each energy had a search for lower electronic states. rev-vdW-DF2's also tested for a magnet, and the other methods have spin only where it found one. In a bond or a structure the slab's atoms are marked (s) and the layer's (l), and z is from the slab's highest atom under the layer alone. Atoms count as bonded within 1.22 times the sum of their covalent radii plus 0.1 Å, and hollows of different stacking aren't told apart. Wavenumbers are with the slab held still, so by the reduced mass the stretch of a bond to one of its atoms is too low, by up to about half where that atom is much the lighter. The layer is held still too, so the stretch of a heavy atom's bond to one of its light atoms can be several times too low. The layer's copies are spectators, and whatever the equation names is added to them. Every structure has that same count, which stay whole on the slab but are arranged anew, and its energy is taken against the layer alone, as its own search arranged it, which needn't be the lowest way. What is added can squeeze the spectators into the rest of a small cell, which can cost more than on a wide face at this coverage. Only a metal atom that is added, bare or in a complex, may bond to spectators, and not if one of its ligands is their like. Any other bond to one counts as another species, and so as another step. Whether such a layer would form, or last at a process's temperature, isn't tested here. Each reactant and product is at its lowest found, in a cell of its own with the whole layer. But AlI3* was sought by landing the free molecule, so a lower form may lie behind a barrier. A path may pass through such a form, and the values still count from the given one.", "the_layer_alone_in_rev-vdW-DF2": {"copies_by_their_bonds": {"C to 1 Al; C to 1 Al and 1 Ni; C to 1 Ni (×3)": 1, "C to 1 Al; C to 1 Ni": 1, "C to 1 Al": 1, "C to 1 Al; C to 1 Al and 1 Ni (×2); C to 1 Ni (×2)": 1, "C to 1 Al (×2); C to 1 Ni": 1}}, "search": "The learned potential PET-MAD began 18 scans and 40 guesses with the bonds half made, tried tops in 80 further arrangements of the spectators, and refined the lowest. DFT tried 2 of its lowest paths, and a lower one may exist. Moves between sites, of the spectators too, are taken to be faster than the step.", "known_errors": ["Against 15 barriers of small molecules on Ru, Rh, Ir and NiAl, derived from measurements (three are those of functionals that match molecular beams, one of them RPBE), the mean absolute error was 0.41 eV (46% of the mean size) in rev-vdW-DF2, 0.50 (55%) in r²SCAN+rVV10, 0.35 (39%) in optB88-vdW and 0.16 (18%) in RPBE. On average rev-vdW-DF2 put the 7 from the gas 0.56 eV (77%) too low, the 5 splittings on the surface 0.29 eV (31%) too low and the 3 recombinations 0.28 eV (22%) too high. In rev-vdW-DF2, 29 differences between them of over 0.2 eV (0.87 on average) were 58% off, and 86% had the right sign. So rev-vdW-DF2 missed our pass mark (0.2 eV and 25%, with differences under 50% off and 85% right in sign). RPBE met it. Trends between faces are barely tested. No measured case had a halogen, a precursor or a large ligand, or was on Mo or a silicide.", "In all 26 whole reactions that were checked against tabulated enthalpies (of metal halides, carbonyls and RuO₄), all four methods put the way from the gaseous precursor to the film too far uphill, by a mean 1.6 to 1.9 eV a molecule (47% to 57% of the mean size). Their spread doesn't show this error, and how it's shared among the steps is unknown.", "That check is of clean faces. Among spectators only two values were checked, water's binding among O on Ru and CO's barrier to burning among O on Rh (with 0.44 of a layer, against the measured 0.5), and the mean absolute error was 0.18 eV (20% of the mean size) in rev-vdW-DF2, 0.33 (37%) in r²SCAN+rVV10, 0.18 (21%) in optB88-vdW and 0.27 (30%) in RPBE. These are too few for a pass.", "A lower arrangement may exist. A fragment that is no step's reactant has seldom had such a start.", "Of 161 random states and tops on covered faces, a search twice as long from another seed found one lower by over 0.1 eV for 29 (18%), by 1.12 eV at most, and only a higher one for 25. It found one for 1 of the 2 that had none.", "In 14 random cases with no spin in the narrower cells, VASP's r²SCAN+rVV10 gave the saddles' heights over their two ends within 0.008 eV of this program's on average (1.0% of their mean size), and 0.04 eV at worst."], "outcome": "The top is a saddle that was converged on DFT's forces, with a negative curvature along its mode. DFT relaxations from its two sides gave the structures before and after it. Those could stop at 0.05 eV/Å, so either may be a shelf and no true minimum.", "top_above_the_reactants_eV": {"covered": {"rev-vdW-DF2": 1.19, "r²SCAN+rVV10": 1.11, "optB88-vdW": 1.37, "RPBE": 2.0, "range": "0.89 eV, 63% of their mean size (0.26 eV without RPBE)"}, "clean": {"r²SCAN+rVV10": -0.22, "optB88-vdW": -0.05, "RPBE": -0.09}}, "top_above_the_free_molecule_eV": {"covered": {"rev-vdW-DF2": -0.47, "r²SCAN+rVV10": -0.57, "optB88-vdW": -0.57, "RPBE": 1.13, "range": "1.70 eV, 248% of their mean size (0.10 eV without RPBE)", "signs": "differ, but only by RPBE's"}, "clean": {"rev-vdW-DF2": -2.16, "r²SCAN+rVV10": -2.44, "optB88-vdW": -2.12, "RPBE": -0.92}}, "rise_of_the_top_from_the_clean_face_eV": {"r²SCAN+rVV10": 1.87, "optB88-vdW": 1.55, "RPBE": 2.06, "signs": "agree"}, "rates": {"about": "By transition-state theory, at kT/h over the highest in free energy of the top and the two sides, with no tunnelling, diffusion or count of equivalent paths. Where two fragments meet, a constant is per site, and is to be multiplied by both coverages. The adsorbate's atoms vibrate harmonically on a rigid slab, with imaginary modes and those under 50 cm⁻¹ raised to that, which understates the entropy of what is loosely bound. They leave out the layer's own vibrations and the entropy of its arrangements. The products apart have no energy here, so no rise to them is counted.", "°C": [200, 300, 400], "forward": {"rev-vdW-DF2_zero_point_change_to_the_top_eV": -0.02, "rev-vdW-DF2_prefactor_over_the_top_at_300_°C_per_s": "1.6e+12", "log10_rate_constant_per_s": {"rev-vdW-DF2": [-0.3, 1.9, 3.5], "r²SCAN+rVV10": [0.5, 2.6, 4.0], "optB88-vdW": [-2.2, 0.3, 2.1], "RPBE": [-8.9, -5.2, -2.6], "range": [9.4, 7.8, 6.6], "range_without_RPBE": [2.7, 2.3, 1.9]}}, "from_the_gas": {"about": "Of an ideal gas that is trapped at every collision, and then either leaves or takes this step, on 15 sites a nm². It assumes a free way to where the path begins, which may be a ready hole in the layer, so the real chance may be orders of magnitude lower.", "collisions_per_site_and_s_at_10_Pa": [4000.0, 3600.0, 3400.0], "log10_chance_per_collision_if_the_way_in_is_free": {"rev-vdW-DF2": [-0.9, -1.5, -1.9], "r²SCAN+rVV10": [-0.2, -0.7, -1.2], "optB88-vdW": [-0.2, -0.7, -1.2], "RPBE": [-17.9, -15.6, -13.9], "range": [17.7, 14.9, 12.7], "range_without_RPBE": [0.7, 0.8, 0.7]}}}, "in_rev-vdW-DF2": {"apart": {"AlI3*": "it lies clear of the slab; Al to a spectator's C"}, "along_the_path": {"before": {"eV_against_the_top_on_the_structures_mesh": -0.27, "parting_Al1–I2_Å": 2.71, "bonded": "Al to 1 Al and 1 Ni; I to 1 Ni; I to 1 Al"}, "top": {"eV_against_the_top_on_the_structures_mesh": 0.0, "parting_Al1–I2_Å": 3.68, "bonded": "Al to 1 Al and 2 Ni; I to 2 Al and 1 Ni; I to 1 Al"}, "after": {"eV_against_the_top_on_the_structures_mesh": -0.01, "parting_Al1–I2_Å": 3.79, "bonded": "Al to 1 Al and 2 Ni; I to 2 Al and 1 Ni; I to 1 Al"}}, "at_the_top": {"bonds_to_the_slab_Å": {"Al1–Ni(s)": [2.27, 2.77], "Al1–Al(s)": [2.93], "I2–Ni(s)": [2.61], "I2–Al(s)": [2.89, 3.11], "I3–Al(s)": [3.23]}, "own_bonds_Å": {"Al1–I3": 2.66, "Al1–I4": 2.6}, "bader_charge_e": -0.06, "bader_charges_e": {"Al1": 1.7, "I2": -0.45, "I3": -0.64, "I4": -0.68}, "work_function_eV": {"the_layer_alone": 3.74, "with_it": 4.14}, "wavenumbers_cm-1": "36 45 52 59 65 72 72 90 115 124 252 365", "to_the_nearest_spectators_Å": ["Al1–H(l) 2.24", "I3–H(l) 2.75", "I2–H(l) 2.93"], "structure_Å": "Al1 0.00 0.00 1.83; I2 3.30 1.60 2.07; I3 0.88 -2.25 2.94; I4 -0.32 1.13 4.15; Al(s) 0.38 -2.04 -0.24; Ni(s) 0.24 0.52 -0.36; Ni(s) -1.83 -1.15 0.11; Al(s) 2.59 -0.35 -0.24; Al(s) 4.96 1.33 -0.28; Ni(s) 2.55 2.19 -0.36; H(l) -1.84 -0.79 2.83; H(l) 1.70 -4.81 2.35; H(l) 3.92 4.15 3.39"}}, "notes": ["AlI3* is bound differently on the clean face (Al to 2 Al and 1 Ni; I to 1 Al (×2); I to 1 Ni), so the two faces' values are of unlike states.", "Some of the clean face's values are from a cell of another width.", "On the clean face, the Al–I distance is already 3.45 Å in the minimum before the saddle, which is past what counts as a bond. ", "Where a top lies below the reactants or the products, the barrier is only the rise to the higher of those."], "doubts": ["The barrier to getting through the layer from the gas has no estimate here, and may be what limits this step.", "Some of these results are doubtful; see the notes after them."], "notes_on_the_results": {"doubts": ["In rev-vdW-DF2 1 of 4 starts of AlI3* didn't stay as they were. The lowest of those became AlI2* + I*, 1.07 eV above the given state, which may be short-lived.", "On PET-MAD 12 of 56 starts of AlI3* broke up, so it may split where it reaches the slab, as most of those starts put it in a ready hole in the layer. Its state is only the lowest that stayed whole.", "On PET-MAD 35 of 112 starts of AlI3* on the clean face broke up, so it may split as it lands. Its state is only the lowest that stayed whole.", "On a rigid slab the saddle has no imaginary mode, so its lowest one is left out of the rates."]}, "run_times": ["a search for a fragment's layers with the learned potential PET-MAD (256 atoms): 5,318 s on 16 vCPUs (AMD EPYC).", "anneals by molecular dynamics, and relaxations with a learned potential, and not DFT (192 atoms): 163 s on one shared H100.", "relaxations with a learned potential, and not DFT (192 atoms): 3 s on one shared H100.", "rev-vdW-DF2 relaxation of a slab in our DFT code, 4 runs (192 atoms): 376 to 688 s each on 16 vCPUs (AMD EPYC).", "rev-vdW-DF2 single point on a slab in our DFT code, with a search for lower electronic states, 4 runs (192 to 196 atoms): 77 to 660 s each on 16 vCPUs (AMD EPYC).", "a search for a fragment's poses with the learned potential PET-MAD (116 atoms): 779 s on 16 vCPUs (AMD EPYC).", "a search for a step's saddles with the learned potential PET-MAD, 2 runs (116 to 196 atoms): 865 to 7,065 s each on 16 vCPUs (AMD EPYC).", "a search for a fragment's poses among spectators with the learned potential PET-MAD (196 atoms): 3,913 s on 16 vCPUs (Intel Xeon).", "rev-vdW-DF2 search for a saddle and its ends in our DFT code, with the learned potential PET-MAD choosing the steps (196 atoms): 1,504 s on 16 vCPUs (Intel Xeon).", "r²SCAN+rVV10 single point on a slab in our DFT code, with a search for lower electronic states, 2 runs (192 to 196 atoms): 382 to 806 s each on 16 vCPUs (AMD EPYC, Intel Xeon).", "optB88-vdW single point on a slab in our DFT code, with a search for lower electronic states, 2 runs (192 to 196 atoms): 104 to 108 s each on 16 vCPUs (AMD EPYC).", "RPBE single point on a slab in our DFT code, with a search for lower electronic states, 2 runs (192 to 196 atoms): 80 to 93 s each on 16 vCPUs (AMD EPYC).", "rev-vdW-DF2 force constants of an adsorbate by finite differences in our DFT code (196 atoms): 2,305 s on 16 vCPUs (Intel Xeon)."]}